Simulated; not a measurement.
{"formula": "RhIr2Pt6", "space_group": "Fmmm", "property": "orbital make-up of the electronic states", "method": {"name": "r²SCAN, with Löwdin's projections of the states", "program": "our DFT code", "known_error": "In our tests on 61 crystals, our DFT code and VASP agreed within 0.05 eV on a centre and 1 point on a share nine times in ten, but another choice of orbitals often changes a share by 10 to 60% of itself, and typically moves a centre by 0.1 eV, or by 0.3 for an early metal's d and 0.7 for a metal's p."}, "notes": ["Our DFT code projects the states on free atoms' orbitals, made orthogonal by Löwdin's method, and our own script averages over energy, so counts and shares are approximate.", "A shell's centre is the mean energy of the middle 80% of its filled states, over all its element's atoms, and its marks are the means around their 10% and 90% points. Its count includes its share of the bonds, so a formally empty shell has one too.", "Energies are from the Fermi level, and states are counted down to −12 eV. A shell may have gaps between its marks, so its centre is a mean and needn't be a level. Weight in a distant band can pull a mark far out, and the centre too.", "Densities of states are of both spins, and are converged to about 5%, except beside narrow peaks and in dips. Those at the Fermi level are averaged over about 0.1 eV, so beside a steep edge they take in its tail.", "The rest of the states lies in shells that aren't named, such as most elements' outer s, or in no orbital, as between the atoms. Most metals' empty p shells aren't projected on, so their neighbours' counts and shares take in part of that weight.", "These states are calculated without spin–orbit coupling, which would split Ir 5d and Pt 5d.", "The remaining notes are on the crystal's structure and ground state.", "The magnetic orders were compared without spin–orbit coupling, which is strong on Rh, and can change which is lowest.", "r²SCAN can give a metal moments that are too large, or that the real one lacks, and can choose the wrong order."], "caution": "The crystal's structure or ground state is in some doubt; see the notes after the results.", "values": {"filled_shells": {"Rh 4d": {"electrons_per_atom": 8.2, "centre_eV": -2.99, "lower_mark_eV": -6.0, "upper_mark_eV": -0.5}, "Ir 5d": {"electrons_per_atom": 7.8, "centre_eV": -3.48, "lower_mark_eV": -6.5, "upper_mark_eV": -0.5}, "Pt 5d": {"electrons_per_atom": 8.9, "centre_eV": -3.74, "lower_mark_eV": -6.4, "upper_mark_eV": -0.9}}, "states_at_the_fermi_level_per_eV_per_atom": 1.42, "mean_states_per_eV_per_atom_in_ranges_from_the_fermi_level": {"−1.5 to 0 eV": 1.11, "−0.3 to 0 eV": 1.37, "0 to 0.3 eV": 1.31, "0 to 1.5 eV": 0.76}, "shares_at_the_fermi_level_percent": {"Pt 5d": 53, "Ir 5d": 30, "Rh 4d": 13, "the rest": 4}, "states_at_the_fermi_level_per_eV_per_atom_of_its_element": {"Rh 4d": 1.66, "Ir 5d": 1.92, "Pt 5d": 1.13}}, "structure": {"cell": {"a": 3.901, "b": 11.794, "c": 11.688}, "sites": [["Rh", "4a", 0, 0, 0], ["Ir", "8i", 0, 0, 0.3319], ["Pt", "8h", 0, 0.3376, 0], ["Pt", "16m", 0, 0.1632, 0.1662]], "relaxed_in": "r²SCAN", "starting_structure": "a calculated one from the Alexandria database"}, "ground_state": {"method": "r²SCAN", "program": "our DFT code", "energy_above_hull_meV_per_atom": 54, "magnetic_order": "ferromagnetic", "kind_of_order_is_decided_in_this_method": false}, "notes_on_the_results": {"notes": ["Within 1.5 eV of the Fermi level the density of states, per eV and atom and averaged over about 0.1 eV, is highest (1.42) at the Fermi level. Within 1.5 eV of the Fermi level it is lowest (0.28) at the upper end of that range.", "The remaining notes are on the crystal's structure and ground state.", "The magnetic order is undecided, since the lowest states are too close to rank with confidence."]}, "run_times": {"this_property": ["Our DFT code, r²SCAN single point with density of states (9 atoms, 10×10×10 k-mesh, 19×19×19 k-mesh for the density of states, spin-polarised): 1.9 min on 16 vCPUs (AMD EPYC)."]}}